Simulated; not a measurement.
{"step": "NH3* + F* → NH2* + HF*", "face": "RuAl(110)", "about": "Part of a network of reactions for the thermal atomic layer deposition of RuAl on itself. The slab was cut from the crystal at rev-vdW-DF2's lattice (a = 2.993 Å), and is 6.3 Å thick, with its lowest 50% of atoms held and Al and Ru outermost. In rev-vdW-DF2 its surface energy is 42% above that of the lowest face that was tried, (100), at chemical potentials midway between those of the film's equilibria with its two neighbouring solids. In rev-vdW-DF2's tests of this slab with Cl, CO and an adatom, a finer k-mesh than the energies' moved an energy of adsorption by up to 0.007 eV (0.4%), a wider cell (where the site was the same) by 0.01 eV (0.6%), and more held layers by 0.05 eV (2.7%), where the percentages are of those energies' mean size. The clean slab has no moment in rev-vdW-DF2, but r²SCAN+rVV10 has a magnetic state that is 1 meV an atom lower, which isn't used.", "method": "Plane-wave PAW DFT in our DFT code. rev-vdW-DF2 made the structures and vibrations, from starts that learned potentials proposed, and r²SCAN+rVV10, optB88-vdW and RPBE are single points on those structures. optB88-vdW is close kin to rev-vdW-DF2, so their agreement shows little, and RPBE has no dispersion, so it binds large fragments too weakly. A star marks what is adsorbed. Each fragment is alone in its cell on a clean face, where a film that grows is crowded and rough. Energies are electronic, with no zero-point energy unless they say so. The slab is Al32Ru32, with its lowest 32 atoms held, in a cell of 1.01 nm² by 22.5 Å, with a dipole correction. Its k-mesh is 2×2 shifted for structures and 3×3 for energies, which are extrapolated from a Gaussian smearing of 0.2 eV. Each energy had a search for lower electronic states. rev-vdW-DF2's also tested for a magnet, and the other methods have spin only where it found one. Wavenumbers are with the slab held still, so by the reduced mass the stretch of a bond to one of its atoms is too low, by up to about half where that atom is much the lighter. Reactants and products are each at their lowest found, and apart, from runs that aren't among those timed here. Atoms count as bonded within 1.22 times the sum of their covalent radii plus 0.1 Å, and hollows of different stacking aren't told apart.", "search": "The learned potential PET-MAD began 18 scans and 40 guesses with the bonds half made, and refined the lowest, which it also tried at 24 other places. Another learned potential climbed from 32 copies of the lowest tops. DFT tried 3 of the lowest paths, and a lower one may exist. Moves between sites and conformers are taken to be faster than the step. One calculator jumped between all these structures, which is the likely cause of any warning on its trajectory's energy.", "known_errors": ["Against 15 barriers of small molecules on Ru, Rh, Ir and NiAl, derived from measurements (three are those of functionals that match molecular beams, one of them RPBE), the mean absolute error was 0.41 eV (46% of the mean size) in rev-vdW-DF2, 0.50 (55%) in r²SCAN+rVV10, 0.35 (39%) in optB88-vdW and 0.16 (18%) in RPBE. On average rev-vdW-DF2 put the 7 from the gas 0.56 eV (77%) too low, the 5 splittings on the surface 0.29 eV (31%) too low and the 3 recombinations 0.28 eV (22%) too high. In rev-vdW-DF2, 29 differences between them of over 0.2 eV (0.87 on average) were 58% off, and 86% had the right sign. So rev-vdW-DF2 missed our pass mark (0.2 eV and 25%, with differences under 50% off and 85% right in sign). RPBE met it. Trends between faces are barely tested. No measured case had a halogen, a precursor or a large ligand, or was on Mo or a silicide.", "A random 162 steps were searched again on PET-MAD alone, about three times as hard and from another seed. In rev-vdW-DF2 its top was over 0.1 eV lower (about 14% of a typical barrier) in 24, and that much higher in 11. Only 10 of the lower ones were converged saddles that lead to the products, and those were at most 0.5 eV lower.", "As a test of the program alone, VASP made r²SCAN+rVV10 single points on the same structures for 1099 steps of smaller fragments without spin. Its barriers differed from our DFT code's by a mean 0.004 eV (0.6% of their mean size), and by at most 0.03."], "outcome": "The top is a saddle that was converged on DFT's forces, with a negative curvature along its mode. DFT relaxations from its two sides gave the structures before and after it. Those could stop at 0.05 eV/Å, so either may be a shelf and no true minimum.", "top_above_the_reactants_eV": {"rev-vdW-DF2": 1.28, "r²SCAN+rVV10": 1.27, "optB88-vdW": 1.31, "RPBE": 1.24, "range": "0.07 eV, 5% of their mean size (0.04 eV without RPBE)"}, "reaction_energy_eV": {"rev-vdW-DF2": 1.04, "r²SCAN+rVV10": 1.01, "optB88-vdW": 1.13, "RPBE": 0.92, "range": "0.21 eV, 20% of their mean size (0.12 eV without RPBE)", "signs": "agree"}, "rates": {"about": "By transition-state theory, at kT/h over the highest in free energy of the top and the two sides, with no tunnelling, diffusion or count of equivalent paths. Where two fragments meet, a constant is per site, and is to be multiplied by both coverages. The adsorbate's atoms vibrate harmonically on a rigid slab, with imaginary modes and those under 50 cm⁻¹ raised to that, which understates the entropy of what is loosely bound.", "°C": [200, 300, 400], "forward": {"rev-vdW-DF2_zero_point_change_to_the_top_eV": -0.1, "rev-vdW-DF2_prefactor_over_the_top_at_300_°C_per_s": "4.9e+11", "log10_rate_constant_per_s": {"rev-vdW-DF2": [-0.9, 1.3, 2.8], "r²SCAN+rVV10": [-0.8, 1.3, 2.9], "optB88-vdW": [-1.2, 1.0, 2.6], "RPBE": [-0.5, 1.6, 3.1], "range": [0.7, 0.6, 0.5], "range_without_RPBE": [0.4, 0.3, 0.3]}}, "backward": {"rev-vdW-DF2_zero_point_change_to_the_top_eV": -0.01, "rev-vdW-DF2_prefactor_over_the_top_at_300_°C_per_s": "5.9e+11", "log10_rate_constant_per_s": {"rev-vdW-DF2": [9.4, 9.8, 10.0], "r²SCAN+rVV10": [9.1, 9.5, 9.8], "optB88-vdW": [10.1, 10.3, 10.5], "RPBE": [8.5, 9.0, 9.4], "range": [1.6, 1.3, 1.1], "range_without_RPBE": [1.0, 0.8, 0.7]}}}, "in_rev-vdW-DF2": {"apart": {"NH3*": "N to 1 Ru", "F*": "F to 2 Al", "HF*": "no bond to the slab", "NH2*": "N to 2 Ru"}, "along_the_path": {"before": {"eV_against_the_top_on_the_structures_mesh": -0.49, "parting_N1–H2_Å": 1.05, "forming_H2–F5_Å": 1.65, "bonded": "N to 1 Al; F to 1 Ru"}, "top": {"eV_against_the_top_on_the_structures_mesh": 0.0, "parting_N1–H2_Å": 1.55, "forming_H2–F5_Å": 1.03, "bonded": "N to 1 Al; F to 1 Ru"}, "after": {"eV_against_the_top_on_the_structures_mesh": -0.04, "parting_N1–H2_Å": 1.94, "forming_H2–F5_Å": 0.96, "bonded": "N to 1 Al and 1 Ru"}}, "at_the_top": {"bonds_to_the_slab_Å": {"N1–Al(s)": [1.96], "F5–Ru(s)": [2.4]}, "own_bonds_Å": {"N1–H3": 1.03, "N1–H4": 1.02, "H2–F5": 1.03}, "bader_charge_e": -0.73, "bader_charges_e": {"N1": -1.36, "H2": 0.64, "H3": 0.36, "H4": 0.36, "F5": -0.74}, "work_function_eV": {"clean": 4.91, "with_it": 4.73}, "d_band_centre_of_the_bonded_atoms_when_clean_eV": -0.83, "largest_move_of_a_slab_atom_Å": 0.1, "wavenumbers_cm-1": "121i 77 132 149 242 421 464 599 626 1112 1155 1497 2093 3335 3429", "structure_Å": "N1 0.00 0.00 1.86; H2 1.50 0.00 2.25; H3 -0.31 0.85 2.35; H4 -0.38 -0.81 2.35; F5 2.53 0.07 2.34; Al(s) 0.64 -0.04 0.01; Ru(s) 3.24 -0.04 0.05"}}, "run_times": ["a search for a fragment's poses with the learned potential PET-MAD (68 atoms): 84 s on 16 vCPUs (Intel Xeon).", "a search for a step's saddles with the learned potential PET-MAD (69 atoms): 782 s on 16 vCPUs (AMD EPYC).", "rev-vdW-DF2 search for a saddle and its ends in our DFT code, with the learned potential PET-MAD choosing the steps, 2 runs (69 atoms): 247 to 424 s each on 16 vCPUs (AMD EPYC, Intel Xeon).", "rev-vdW-DF2 relaxation of a slab in our DFT code (64 atoms): 22 s on 16 vCPUs (AMD EPYC).", "rev-vdW-DF2 single point on a slab in our DFT code, with a search for lower electronic states, 3 runs (64 to 69 atoms): 40 to 566 s each on 16 vCPUs (Intel Xeon).", "r²SCAN+rVV10 single point on a slab in our DFT code, with a search for lower electronic states, 2 runs (64 to 69 atoms): 60 to 175 s each on 16 vCPUs (AMD EPYC, Intel Xeon).", "optB88-vdW single point on a slab in our DFT code, with a search for lower electronic states, 2 runs (64 to 69 atoms): 61 to 84 s each on 16 vCPUs (Intel Xeon).", "RPBE single point on a slab in our DFT code, with a search for lower electronic states, 2 runs (64 to 69 atoms): 22 to 27 s each on 16 vCPUs (AMD EPYC, Intel Xeon).", "searches for saddles and their ends with a learned potential, and not DFT (69 atoms): 17 s on one shared H100.", "rev-vdW-DF2 force constants of an adsorbate by finite differences in our DFT code (69 atoms): 221 s on 16 vCPUs (AMD EPYC)."]}